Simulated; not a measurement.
{"formula": "Pd(BF4)2", "space_group": "C2/m", "property": "effective masses", "method": {"name": "r²SCAN+rVV10 without spin–orbit coupling or phonons, as the bare bands' conductivity masses, averaged over each edge's carriers at 300 K", "program": "The DFT code and BoltzTraP2 26.3.1", "known_error": "We have no test on magnets or on bands as narrow as its electrons' and holes', whose masses depend strongly on the functional, and whose real carriers often hop as small polarons."}, "notes": ["A carrier's mass is the harmonic mean over directions.", "The distance to the next band is the least at one k-point, among the states within 0.1 eV of the edge.", "The moments are held in their order, which a real crystal may have lost at 300 K. Another order, even of nearly the same energy, can halve or double a heavy mass.", "Values are capped at 50 mₑ. A heavier mass is only rough, and the interpolation's noise can make it far too light.", "The remaining notes are on the crystal's structure and ground state.", "Without a U, the gap in r²SCAN+rVV10 of a compound with moments on an open d shell can be several times too narrow.", "r²SCAN+rVV10 can choose the wrong magnetic order, or give one to a crystal that really has none."], "caution": "Some of these results are doubtful; see the notes after them.", "values": {"electron_mass_mₑ": "over 50", "electron_masses_by_direction_mₑ": {"along b": "over 50", "along a": "over 50", "normal to the ab plane": "over 50"}, "electron_density_of_states_mass_mₑ": 37, "effective_density_of_conduction_states_at_300_K_per_cm3": 5.8e+21, "distance_to_the_next_conduction_band_of_its_spin_eV": 0.15, "hole_mass_mₑ": 15, "hole_masses_by_direction_mₑ": {"along c": 5.8, "normal to the bc plane": 44, "along b": "over 50"}, "hole_density_of_states_mass_mₑ": 19, "effective_density_of_valence_states_at_300_K_per_cm3": 2.1e+21, "distance_to_the_next_valence_band_of_its_spin_eV": 0.0}, "structure": {"cell": {"a": 9.418, "b": 5.531, "c": 5.03, "beta": 104.73}, "sites": [["Pd", "2a", 0, 0, 0], ["B", "4i", 0.2017, 0, 0.6777], ["F", "4i", 0.1695, 0, 0.387], ["F", "4i", 0.3487, 0, 0.7835], ["F", "8j", 0.1312, 0.2022, 0.7657]], "relaxed_in": "r²SCAN+rVV10", "starting_structure": "a calculated one from the Alexandria database"}, "ground_state": {"method": "r²SCAN+rVV10", "program": "dft", "energy_above_hull_meV_per_atom": 7, "magnetic_order": "antiferromagnetic"}, "notes_on_the_results": {"notes": ["Electrons: 220 mₑ along b, 330 along a and 8000 normal to the ab plane, with a harmonic mean of 390. Their density-of-states mass, with all bands and valleys, is 37.5 mₑ. At the edge's own wavevector, the next band of its spin lies 0.22 eV higher. Among the states within 0.1 eV of the edge, that vertical distance falls to about 0.15 eV.", "Holes: 5.77 mₑ along c, 43.8 normal to the bc plane and 130 along b, with a harmonic mean of 14.7. Their density-of-states mass, with all bands and valleys, is 19.3 mₑ. At the edge's own wavevector, the next band of its spin lies 0.13 eV lower. Among the states within 0.1 eV of the edge, that vertical distance falls to zero.", "The gap of these bands, 2.38 eV, is well under HSE06's, 4.23, so their edges may be other states than the real ones, or have other shapes.", "The magnetic cell is twice as large as the crystal's primitive cell. That folds the bands, so the next band can be the same one, brought from another wavevector.", "The remaining notes are on the crystal's structure and ground state.", "The crystal's relaxation moved far from the starting structure."]}, "run_times": {"this_property": ["r²SCAN+rVV10 single point with band energies, 6 runs (22 atoms, 162 k-points, spin-polarised): from 13 s (bands at 1 k-point) to 45 s (bands at 299 k-points) on 16 vCPUs, summing to 2.9 min.", "BoltzTraP2, band interpolation and Boltzmann transport (22 atoms, 14 bands, 356 irreducible k-points): 8 s on 4 vCPUs (AMD EPYC).", "Together these used 47 vCPU-minutes."]}}